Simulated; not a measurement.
{"formula": "MgTiI4", "space_group": "P2/m", "property": "band gap", "method": {"name": "HSE06, without phonons or spin–orbit coupling, but for the values that name the coupling", "program": "dft", "known_error": "In our tests on 44 magnetic insulators of 3d metals, HSE06 missed the measured gap, mostly an edge of absorption, by 0.7 eV on average, and was usually too wide."}, "notes": ["Whether the gap is direct is judged in the zone of the magnetic cell, which is twice as large as the crystal's primitive cell and folds its bands.", "Excitations within a partly filled d shell can absorb light far below this gap.", "That is with the moments along c, and is only an estimate, since a magnet's band edges may be other states in the two methods.", "The remaining notes are on the crystal's structure and ground state.", "r²SCAN+U+rVV10 can choose the wrong magnetic order, or give one to a crystal that really has none."], "values": {"band_gap_eV": 2.51, "gap_type": "indirect", "least_direct_gap_eV": 2.6, "band_gap_with_spin_orbit_eV": 2.49, "sizes_of_the_largest_moments_within_atomic_spheres_μB": {"Ti": 1.68}}, "structure": {"cell": {"a": 7.263, "b": 4.169, "c": 7.269, "beta": 109.46}, "sites": [["Mg", "1a", 0, 0, 0], ["Ti", "1e", 0.5, 0.5, 0], ["I", "2m", 0.2497, 0, 0.758], ["I", "2n", 0.2463, 0.5, 0.2415]], "relaxed_in": "r²SCAN+U+rVV10 (U = 1.4 eV on Ti)", "starting_structure": "a calculated one from the Open Quantum Materials Database"}, "ground_state": {"method": "r²SCAN+U+rVV10", "program": "dft", "energy_above_hull_meV_per_atom": 0, "band_gap_eV": 2.07, "band_gap_with_spin_orbit_eV": 2.06, "magnetic_order": "antiferromagnetic"}, "notes_on_the_results": {"notes": ["The gap with spin–orbit coupling is HSE06's, less the 0.02 eV that the coupling takes from the gap in r²SCAN+U+rVV10 on this structure."]}, "run_times": {"this_property": ["HSE06 single point with band energies, 2 runs (12 atoms, 24 k-points, bands at 6 k-points, spin-polarised): 83 s to 1.8 min each on 16 vCPUs (Intel Xeon).", "PBEsol+U single point, 2 runs (12 atoms, 6 k-points, spin-polarised): 13 to 14 s each on 4 vCPUs (Intel Xeon).", "PBEsol+U search for the lowest filling of the orbitals (12 atoms, 6 k-points, spin-polarised, light settings): 61 s on 4 vCPUs (Intel Xeon).", "Together these used 56 vCPU-minutes."]}}